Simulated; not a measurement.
{"series": "Exchange of dmamp in Sn(dmamp)2 with a co-reactant, in the gas", "what_changes": "the co-reactant", "about": "These values are gathered from the members' own records, and the series may have further members that aren't given here. A pair of members is compared in the methods that have both. The methods disagree on it if two put it in opposite orders, each by more than any stated margin, and it's otherwise too close to tell if one is within that margin. Signs are counted likewise. A percentage is null where the mean size is within the margin. Agreement between methods doesn't show that they're right.", "quantities": [{"quantity": "the reaction's enthalpy at 298 K, in kJ/mol", "methods_and_checks": ["Single points, in Gaussian bases, on PBE0-D3(BJ) structures, with shared vibrational and spin–orbit terms. CCSD(T) is in a triple-zeta basis, with MP2's correction to quadruple zeta. A member may never have been made. The check that follows covers only the members that are marked as within it. On 30 measured exchange enthalpies (nearly all the mean, per ligand, of replacing all of a centre's halides, methyls or hydrides with HF or water), ωB97M-V is off by a mean of 5 kJ/mol (11%), and passes the marks that were set beforehand."], "members": [{"member": "HF, which leaves F on the centre and gives H–dmamp", "ωB97M-V": -19.1, "PBE0-D3(BJ)": -21.2, "r²SCAN-D4": -24.3, "ωB97M(2)": -16.3}, {"member": "NH3, which leaves NH2 on the centre and gives H–dmamp", "ωB97M-V": 85.2, "PBE0-D3(BJ)": 75.7, "r²SCAN-D4": 82.6, "ωB97M(2)": 87.1}, {"member": "H2O, which leaves OH on the centre and gives H–dmamp", "ωB97M-V": 37.1, "PBE0-D3(BJ)": 33.0, "r²SCAN-D4": 33.0, "ωB97M(2)": 37.4}], "agreement": {"margin": 4.0, "all methods": {"on_each_member's_sign": {"agree": 3, "disagree": 0}, "on_each_pair's_order": {"agree": 3, "disagree": 0}}, "PBE0-D3(BJ) against ωB97M-V": {"on_each_member's_sign": {"agree": 3, "disagree": 0}, "on_each_pair's_order": {"agree": 3, "disagree": 0}, "mean_difference": -5.23, "mean_absolute_difference_as_percent_of_the_mean_size": 11.1, "mean_absolute_difference_in_changes_between_members_as_percent_of_their_mean_size": 7.1}, "r²SCAN-D4 against ωB97M-V": {"on_each_member's_sign": {"agree": 3, "disagree": 0}, "on_each_pair's_order": {"agree": 3, "disagree": 0}, "mean_difference": -3.97, "mean_absolute_difference_as_percent_of_the_mean_size": 8.4, "mean_absolute_difference_in_changes_between_members_as_percent_of_their_mean_size": 2.5}, "ωB97M(2) against ωB97M-V": {"on_each_member's_sign": {"agree": 3, "disagree": 0}, "on_each_pair's_order": {"agree": 3, "disagree": 0}, "mean_difference": 1.67, "mean_absolute_difference_as_percent_of_the_mean_size": 3.5, "mean_absolute_difference_in_changes_between_members_as_percent_of_their_mean_size": 2.4}}}, {"quantity": "the saddle point's enthalpy over the separate reactants at 298 K, in kJ/mol", "methods_and_checks": ["Single points, in Gaussian bases, on PBE0-D3(BJ) structures, with shared vibrational and spin–orbit terms. CCSD(T) is in a triple-zeta basis, with MP2's correction to quadruple zeta. A member may never have been made. The check that follows covers only the members that are marked as within it. A check on 9 measured activation energies (of β-hydride elimination from alkyls of B, Al and Ga, and of the decay of SiH4, Si2H6 and GeH4) missed its marks, as only 5 gave a saddle in PBE0. With ωB97M-V added for such saddles, 9 of the same cases give one, and ωB97M-V is off by a mean of 10 kJ/mol (6.3%), and most on Si2H6, whose saddle lies under its products. Its changes between like molecules are 83% off, and too few are clear for a verdict. Any complex of the two reactants isn't calculated here. Where a Lewis acid meets a base such as NH3 or H2O, the barrier from their complex can be higher by 100 kJ/mol or more."], "members": [{"member": "HF, which leaves F on the centre and gives H–dmamp", "note": "The saddle lies below the separate reactants, which first bind to each other. In enthalpy the saddle lies below the separate products, so parting those takes more than this barrier.", "ωB97M-V": -31.3, "PBE0-D3(BJ)": -33.3, "r²SCAN-D4": -40.6, "ωB97M(2)": -26.4}, {"member": "NH3, which leaves NH2 on the centre and gives H–dmamp", "note": "In enthalpy the saddle lies below the separate products, so parting those takes more than this barrier.", "ωB97M-V": 58.0, "PBE0-D3(BJ)": 48.1, "r²SCAN-D4": 48.7, "ωB97M(2)": 64.2}, {"member": "H2O, which leaves OH on the centre and gives H–dmamp", "note": "In enthalpy the saddle lies below the separate products, so parting those takes more than this barrier.", "ωB97M-V": 36.5, "PBE0-D3(BJ)": 31.6, "r²SCAN-D4": 24.9, "ωB97M(2)": 39.2}], "agreement": {"margin": 4.0, "all methods": {"on_each_member's_sign": {"agree": 3, "disagree": 0}, "on_each_pair's_order": {"agree": 3, "disagree": 0}}, "PBE0-D3(BJ) against ωB97M-V": {"on_each_member's_sign": {"agree": 3, "disagree": 0}, "on_each_pair's_order": {"agree": 3, "disagree": 0}, "mean_difference": -5.6, "mean_absolute_difference_as_percent_of_the_mean_size": 13.4, "mean_absolute_difference_in_changes_between_members_as_percent_of_their_mean_size": 8.8}, "r²SCAN-D4 against ωB97M-V": {"on_each_member's_sign": {"agree": 3, "disagree": 0}, "on_each_pair's_order": {"agree": 3, "disagree": 0}, "mean_difference": -10.1, "mean_absolute_difference_as_percent_of_the_mean_size": 24.0, "mean_absolute_difference_in_changes_between_members_as_percent_of_their_mean_size": 2.6}, "ωB97M(2) against ωB97M-V": {"on_each_member's_sign": {"agree": 3, "disagree": 0}, "on_each_pair's_order": {"agree": 3, "disagree": 0}, "mean_difference": 4.6, "mean_absolute_difference_as_percent_of_the_mean_size": 11.0, "mean_absolute_difference_in_changes_between_members_as_percent_of_their_mean_size": 3.9}}}]}